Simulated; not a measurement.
{"reaction": "[Ag(H₂O)₄]⁺ + C₃H₂O₄²⁻ ⇌ [Ag(C₃H₂O₄)(H₂O)]⁻ + 3 H₂O", "what": "Binding of C₃H₂O₄²⁻, to give Ag(I) with 1 × malonate, at a net charge of −1", "ligand": {"name": "malonate", "as_a_neutral_molecule": "C₃H₄O₄", "SMILES_without_its_movable_protons,_and_with_its_donors_numbered": "[O-:1]C(=[O:2])CC([O-:3])=[O:4]"}, "about": "An equilibrium in water at 25 °C and infinite dilution, of the sort that decides what wet etches, cleans and polishes dissolve and keep in solution. A complex here has one central atom, and is given in its lowest form found, with whatever number of bound waters that has. Ions and ligands are crossed to fill series, so many of these species would really precipitate, polymerise or react further, or form too slowly to be seen, and none of that is considered.", "series": ["Binding of C₃H₂O₄²⁻, to give M(I) with 1 × malonate, at a net charge of −1", "Binding of L, with a charge of −2, to give Ag(I) with 1 × L, at a net charge of −1", "Binding of C₃H₂O₄²⁻, to give Ag(I) with n × malonate, at a net charge of +1 − 2n"], "method": {"solvent": "There are two models of the water, both inside a continuum. The fuller one gives each solute 12 explicit outer waters, beyond any that are bound to its centre. The other has no outer waters. The continuum has no hydrogen bonds, and hydrates small or highly charged ions too weakly, so without outer waters a reaction that neutralises charge is often too favourable by many powers of ten.", "structures": "The learned potential OrbMol-v2, with a cheap continuum and corrections from DFT, searched the number of bound waters, the donors, the protons' places, the shape and the conformation. The lowest forms were then relaxed in B3LYP-D4 by PySCF, in C-PCM water with SMD's radii, with def2-SVP on H to F, def2-TZVP on heavier atoms (less the main groups' f functions), and diffuse functions on N, chalcogens and halogens. They were ranked by their free energy in ωB97M-V, the main method, less 8 kJ/mol for each bound water, which is our estimate of its gain from outer waters. The lowest was given outer waters, as were any close second and any likely form with one or two more bound waters, which may last only among outer ones. The lowest of those was then taken, by that method and the potential's vibrations, or by DFT's own where those were in doubt. It's used in every method. The model with no outer waters uses the form from which that cluster was begun, which needn't be its own lowest. Except under its clusters, a species is described below as it is with no outer waters.", "outer_waters": "The learned potential searched about 250 arrangements of the outer waters on that form, and B3LYP-D4 relaxed the whole of the likeliest cluster in which the solute keeps its protons and ligands. Its vibrations are from one-sided differences of DFT's forces, less the potential's estimate of their anharmonic error. A solute X has the chemical potential of X(H₂O)₁₂, less that of (H₂O)₁₂ at a twelfth of the liquid's concentration. One minimum so stands for the liquid's many arrangements. Bound waters may come off as it relaxes, which leaves more than 12 outer ones, and those further ones are subtracted at water's own chemical potential. The solute's conformation isn't searched again among the waters, so it may keep an inner hydrogen bond that they would really open. A free ligand, or an ion with only water's ligands, usually has the mean of two or three independent searches. Any CCSD(T) value with outer waters is ωB97M-V's, plus what CCSD(T) changes in the reaction without them, in which each proton is for this counted as H₃O⁺ less H₂O. There is none if a species has another form among the waters.", "free_energies": "All methods share the terms for nuclear motion: a rigid rotor with B3LYP-D4's unscaled harmonic vibrations, from differences of its forces, with Grimme's free-rotor entropy for modes under about 100 cm⁻¹. Small imaginary wavenumbers, which waters' nearly free turns often give, count as real. The terms include the spin's multiplicity and the symmetry number, which for a complex and its clusters is that of its donors on the nearest ideal polyhedron, halved if it's chiral and its ligand isn't. A linear complex has the whole molecule's, if that is larger. Other forms, conformers and orbital degeneracy aren't counted. Solutes are at 1 mol/L, and water is the pure liquid.", "energies": "Final energies are single points by PySCF, in the def2-TZVPD basis with density fitting, in SMD's continuum of water at 25 °C, with SMD18's radii for Br and I and at least 2 Å for each metal. Elements past Kr have def2's scalar-relativistic core potentials, and there is no other relativity, no spin–orbit coupling and no counterpoise correction. The second continuum is C-PCM, with 1.2 times the van der Waals radii (1.32 Å for H, and at least 2.4 Å for metals) and no surface tensions. The values in a vacuum are on the same structures. There most ions with two or more negative charges don't bind their last electrons, which only the basis holds in. CCSD(T) is a composite estimate of its basis limit in a vacuum, with ωB97M-V's solvation energy added: Hartree–Fock in quadruple zeta, MP2's correlation extrapolated from triple and quadruple zeta (both by PySCF), and Psi4's DLPNO-CCSD(T) less its local MP2 in triple zeta, with its normal cut-offs, but for a tight one on pairs and looser ones on triples. The bases are jun-cc-pV(n+d)Z for H, B to F and Al to Cl, cc-pwCVnZ for the d block, and aug-cc-pwCVnZ less its highest diffuse shell for the heavier p block, with core potentials from Cu on. The d block's outer cores and the heavier p block's d shells are correlated, and other cores are frozen. On 14 small reactions of ours, the local approximation was 0.014 eV (0.6% of their mean size) from canonical CCSD(T) on average, and at most 0.04 eV (3%), and bound every complex a little too weakly.", "water": "With outer waters, a water molecule's chemical potential is the step from (H₂O)₁₂ to (H₂O)₁₃, by the means of about 16 searches of each. Without them, it's that of one molecule in the continuum, at 55.34 mol/L.", "properties": "Charges, spins and Wiberg's bond orders are of ωB97M-V's orbitals in SMD, in intrinsic atomic orbitals that are built on the free atoms' Hartree–Fock orbitals. The frontier levels are that calculation's too, where the lowest empty one is often a diffuse state, and the dipole is about the centre of mass.", "tests": "Of 464 species that were searched again with twice the starts, 13 came out over 14 kJ/mol lower with outer waters, which is 2.5 powers of ten in a constant, and 13 as much higher. The largest fall was 25 kJ/mol. Of 925 searches of outer waters on ions that had several, 1 ended over 25 kJ/mol above their middle one, or the lower of two. Such a stray is left out, but wouldn't be noticed in a complex with a ligand, which nearly always has only one. In 189 reactions with no outer waters, ωB97M-V/def2-QZVPPD was 2.9 kJ/mol from the main method on average (4.2% of their free energies' mean size). In 189 reactions with no outer waters, ωB97M-V by Psi4 was 0.9 kJ/mol from the main method on average (1.3% of their free energies' mean size).", "runs": "The runs below include those on rival forms, whose warnings needn't apply to the forms that are used."}, "doubts": ["Some of these results are doubtful; see the notes after them."], "results": [{"model": "with 12 outer waters", "equation": "[Ag(H₂O)₄]⁺ + C₃H₂O₄²⁻ ⇌ [Ag(C₃H₂O₄)(H₂O)]⁻ + 3 H₂O", "known_error": "Against 553 binding constants that were measured, or follow from measured constants, ωB97M-V's values with 12 outer waters were 2.5 powers of ten off on average (50% of their mean size), with a mean error of +1.8. The other methods' average misses were: PBE0-D3(BJ) 3.3, r²SCAN-D4 2.9, CCSD(T) 2.5 (on 131). Between like-charged cases that differ only in the ion or the ligand, the 2741 changes were off by 67% of their measured mean size, and 92% of the 1754 of a power of ten or more had the right sign. Within one oxidation state, the 2708 changes were off by 67% of their measured mean size, and 92% of the 1736 of a power of ten or more had the right sign. The check of ωB97M-V, whose marks were 2 powers of ten, 50% and 85%, was missed. For the 172 with a ligand that we class, like this one, as binding by two donors, the mean error was +2.3, with a standard deviation of 1.8. For the 7 with this case's charges, the mean error was +0.3, with a standard deviation of 2.8. For the 23 with this ion, the mean error was +0.3, with a standard deviation of 2.7. For the 6 with this ligand, the mean error was +1.2, with a standard deviation of 2.1.", "scatter": "Independent searches of one solute's outer waters scatter by about 6 kJ/mol, which here is a standard deviation of about 1.4 in the value.", "log₁₀ K of binding": {"ωB97M-V": -0.1, "PBE0-D3(BJ)": 2.1, "r²SCAN-D4": 1.3}, "agreement": "The 3 methods differ in sign, and span 2.2. They share the structures and the model of the water, whose errors aren't in that spread."}, {"model": "with no outer waters", "equation": "[Ag(H₂O)₅]⁺ + C₃H₂O₄²⁻ ⇌ [Ag(C₃H₂O₄)(H₂O)₂]⁻ + 3 H₂O", "known_error": "Against 553 binding constants that were measured, or follow from measured constants, ωB97M-V's values with no outer waters were 9.3 powers of ten off on average (185% of their mean size), with a mean error of +9.3. The other methods' average misses were: PBE0-D3(BJ) 10.0, r²SCAN-D4 10.1, LC-ωPBE-D3(BJ) 10.4, CCSD(T) 9.1 (on 188). Between like-charged cases that differ only in the ion or the ligand, the 2741 changes were off by 121% of their measured mean size, and 93% of the 1754 of a power of ten or more had the right sign. Within one oxidation state, the 2708 changes were off by 120% of their measured mean size, and 93% of the 1736 of a power of ten or more had the right sign. The check of ωB97M-V, whose marks were 2 powers of ten, 50% and 85%, was missed. For the 172 with a ligand that we class, like this one, as binding by two donors, the mean error was +9.8, with a standard deviation of 4.6. For the 7 with this case's charges, the mean error was +9.1, with a standard deviation of 3.3. For the 23 with this ion, the mean error was +4.9, with a standard deviation of 3.1. For the 6 with this ligand, the mean error was +11.8, with a standard deviation of 3.9.", "log₁₀ K of binding": {"ωB97M-V": 6.8, "PBE0-D3(BJ)": 7.5, "r²SCAN-D4": 7.8, "LC-ωPBE-D3(BJ)": 7.7, "CCSD(T)": 8.5}, "agreement": "The 5 methods agree in sign, and span 1.7, or 25% of ωB97M-V's value. They share the structures and the model of the water, whose errors aren't in that spread.", "in_another_continuum": {"ωB97M-V in C-PCM": 9.3}}], "free_energy's_parts_kJ_per_mol": {"ωB97M-V energy in a vacuum": -775.3, "ωB97M-V SMD solvation": 750.0, "B3LYP-D4 nuclear motion, with spin and symmetry": -13.8, "total with no outer waters": -39.1, "ωB97M-V change to the model with outer waters": 39.8, "total with 12 outer waters": 0.7}, "species": [{"species": "[Ag(H₂O)₅]⁺", "spin": "singlet", "coordination_number": 5, "shape": "trigonal bipyramidal", "bonds_to_the_centre": [{"donor": "H₂O", "B3LYP-D4_lengths_Å": [2.478, 2.481, 2.489, 2.504, 2.505], "ωB97M-V_bond_orders": [0.09, 0.09, 0.09, 0.09, 0.09]}], "ωB97M-V_charges_e": {"Ag": 0.76, "H₂O, on average": 0.05}, "most_positive_proton": {"on": "O", "ωB97M-V_charge_e": 0.422, "B3LYP-D4_bond_length_Å": 0.97}, "ωB97M-V_levels_eV": {"highest filled": -9.679, "lowest empty": 0.232}, "ωB97M-V_dipole_D": 1.98, "ωB97M-V_SMD_solvation_energy_kJ_per_mol": -294.4, "CCSD_T1_diagnostic": 0.0101, "B3LYP-D4_zero_point_energy_kJ_per_mol": 302.8, "B3LYP-D4_symmetric_stretch_of_the_bonds_to_the_centre_cm⁻¹": 212, "symmetry_number": 6, "searched": {"relaxations by the learned potential": 264, "constitutions ranked by DFT": 9, "forms that DFT began to relax": 9}, "other_forms": [{"form": "[Ag(H₂O)₄]⁺", "spin": "singlet", "shape": "tetrahedral", "donors": {"H₂O": 4}, "free_energy_above_it_with_no_outer_waters_kJ_per_mol": {"ωB97M-V": -2.3, "PBE0-D3(BJ)": -3.1, "r²SCAN-D4": 1.9, "LC-ωPBE-D3(BJ)": -5.5}}, {"form": "[Ag(H₂O)₃]⁺", "spin": "singlet", "shape": "trigonal planar", "donors": {"H₂O": 3}, "free_energy_above_it_with_no_outer_waters_kJ_per_mol": {"ωB97M-V": -5.5, "PBE0-D3(BJ)": -7.2, "r²SCAN-D4": 1.0, "LC-ωPBE-D3(BJ)": -11.2}}, {"form": "[Ag(H₂O)₂]⁺", "spin": "singlet", "shape": "linear", "donors": {"H₂O": 2}, "free_energy_above_it_with_no_outer_waters_kJ_per_mol": {"ωB97M-V": -3.4, "PBE0-D3(BJ)": -7.4, "r²SCAN-D4": 3.2, "LC-ωPBE-D3(BJ)": -12.3}}], "forms_compared_with_outer_waters": {"about": "Each is from its own search, and as DFT left it. Their free energies are by ωB97M-V and the learned potential's vibrations, and are unsure by about 10 kJ/mol. ", "forms": [{"form": "[Ag(H₂O)₄]⁺", "spin": "singlet", "shape": "tetrahedral", "donors": {"H₂O": 4}, "free_energy_kJ_per_mol": 0}, {"form": "[Ag(H₂O)₃]⁺", "spin": "singlet", "shape": "T-shaped", "donors": {"H₂O": 3}, "free_energy_kJ_per_mol": 24}]}, "its_clusters_with_outer_waters": [{"its_form_in_this_cluster": {"form": "[Ag(H₂O)₄]⁺", "spin": "singlet", "shape": "tetrahedral", "donors": {"H₂O": 4}}, "hydrogen_bonds_given_to_the_outer_waters": 8, "hydrogen_bonds_taken_from_them": 4, "ωB97M-V_charge_on_them_e": 0.33, "B3LYP-D4_bonds_to_the_centre_Å": {"H₂O": [2.318, 2.388, 2.488, 2.581]}, "ωB97M-V_chemical_potential_less_that_with_no_outer_waters_kJ_per_mol": -4.4}, {"hydrogen_bonds_given_to_the_outer_waters": 10, "hydrogen_bonds_taken_from_them": 5, "ωB97M-V_charge_on_them_e": 0.33, "B3LYP-D4_bonds_to_the_centre_Å": {"H₂O": [2.447, 2.479, 2.513, 2.534, 2.548]}, "ωB97M-V_chemical_potential_less_that_with_no_outer_waters_kJ_per_mol": -2.5}]}, {"species": "C₃H₂O₄²⁻", "spin": "singlet", "ωB97M-V_most_negative_donor's_charge_e": -0.79, "ωB97M-V_levels_eV": {"highest filled": -9.178, "lowest empty": 1.145}, "ωB97M-V_dipole_D": 4.65, "ωB97M-V_SMD_solvation_energy_kJ_per_mol": -908.0, "CCSD_T1_diagnostic": 0.0183, "B3LYP-D4_zero_point_energy_kJ_per_mol": 134.9, "symmetry_number": 1, "searched": {"relaxations by the learned potential": 176, "constitutions ranked by DFT": 1, "forms that DFT began to relax": 2}, "its_clusters_with_outer_waters": [{"hydrogen_bonds_given_to_the_outer_waters": 0, "hydrogen_bonds_taken_from_them": 9, "ωB97M-V_charge_on_them_e": -0.65, "ωB97M-V_chemical_potential_less_that_with_no_outer_waters_kJ_per_mol": -29.5}, {"hydrogen_bonds_given_to_the_outer_waters": 0, "hydrogen_bonds_taken_from_them": 9, "ωB97M-V_charge_on_them_e": -0.65, "ωB97M-V_chemical_potential_less_that_with_no_outer_waters_kJ_per_mol": -34.2}, {"hydrogen_bonds_given_to_the_outer_waters": 0, "hydrogen_bonds_taken_from_them": 9, "ωB97M-V_charge_on_them_e": -0.63, "ωB97M-V_chemical_potential_less_that_with_no_outer_waters_kJ_per_mol": -34.3}]}, {"species": "[Ag(C₃H₂O₄)(H₂O)₂]⁻", "spin": "singlet", "coordination_number": 4, "shape": "irregular, and nearest to seesaw", "opposite_each_other": ["H₂O and carboxyl O of C₃H₂O₄"], "bonds_to_the_centre": [{"donor": "carboxyl O of C₃H₂O₄", "B3LYP-D4_lengths_Å": [2.213, 2.615], "ωB97M-V_bond_orders": [0.18, 0.05]}, {"donor": "H₂O", "B3LYP-D4_lengths_Å": [2.267, 2.777], "ωB97M-V_bond_orders": [0.15, 0.04]}], "ωB97M-V_charges_e": {"Ag": 0.75, "C₃H₂O₄": -1.79, "H₂O, on average": 0.02}, "most_positive_proton": {"on": "O", "ωB97M-V_charge_e": 0.432, "B3LYP-D4_bond_length_Å": 0.971}, "ωB97M-V_levels_eV": {"highest filled": -9.254, "lowest empty": 0.484}, "ωB97M-V_dipole_D": 17.24, "ωB97M-V_SMD_solvation_energy_kJ_per_mol": -359.9, "CCSD_T1_diagnostic": 0.0157, "B3LYP-D4_zero_point_energy_kJ_per_mol": 263.9, "symmetry_number": 0.5, "searched": {"relaxations by the learned potential": 440, "constitutions ranked by DFT": 32, "forms that DFT began to relax": 15}, "other_forms": [{"form": "[Ag(C₃H₂O₄)(H₂O)₂]⁻", "spin": "singlet", "shape": "T-shaped", "donors": {"carboxyl O of C₃H₂O₄": 1, "H₂O": 2}, "free_energy_above_it_with_no_outer_waters_kJ_per_mol": {"ωB97M-V": 1.5, "PBE0-D3(BJ)": 0.0, "r²SCAN-D4": 0.3, "LC-ωPBE-D3(BJ)": 1.6}}, {"form": "[Ag(C₃H₂O₄)(H₂O)]⁻", "spin": "singlet", "shape": "trigonal planar", "donors": {"carboxyl O of C₃H₂O₄": 2, "H₂O": 1}, "free_energy_above_it_with_no_outer_waters_kJ_per_mol": {"ωB97M-V": -4.0, "PBE0-D3(BJ)": -4.7, "r²SCAN-D4": 0.3, "LC-ωPBE-D3(BJ)": -7.7}}], "B3LYP-D4_harmonic_wavenumbers_cm⁻¹": "48i 24 30 38 50 56 85 94 111 140 192 236 245 292 381 414 433 446 527 575 640 688 766 822 938 964 967 1164 1272 1359 1410 1448 1542 1577 1582 1588 3067 3136 3377 3753 3822 3826", "B3LYP-D4_atoms_Å": "Ag 0.000 0.000 0.000; O 1.032 0.284 1.937; C 0.589 0.707 3.058; O 1.300 0.787 4.084; C -0.869 1.190 3.153; C -1.824 0.388 2.272; O -2.172 0.880 1.160; O -2.172 -0.759 2.682; H -1.184 1.133 4.203; H -0.871 2.247 2.843; O -1.396 -2.334 0.562; O -0.316 -0.148 -2.240; H -2.060 -2.274 -0.141; H -1.191 -0.519 -2.441; H -1.794 -1.845 1.323; H 0.314 -0.762 -2.652", "forms_compared_with_outer_waters": {"about": "Each is from its own search, and as DFT left it. Their free energies are by ωB97M-V and the learned potential's vibrations, and are unsure by about 10 kJ/mol. ", "forms": [{"form": "[Ag(C₃H₂O₄)(H₂O)]⁻", "spin": "singlet", "shape": "T-shaped", "donors": {"carboxyl O of C₃H₂O₄": 2, "H₂O": 1}, "free_energy_kJ_per_mol": 0}, {"form": "[Ag(C₃H₂O₄)(H₂O)₂]⁻", "spin": "singlet", "shape": "T-shaped", "donors": {"carboxyl O of C₃H₂O₄": 1, "H₂O": 2}, "free_energy_kJ_per_mol": 4}]}, "its_clusters_with_outer_waters": [{"its_form_in_this_cluster": {"form": "[Ag(C₃H₂O₄)(H₂O)]⁻", "spin": "singlet", "shape": "T-shaped", "donors": {"carboxyl O of C₃H₂O₄": 2, "H₂O": 1}}, "hydrogen_bonds_given_to_the_outer_waters": 2, "hydrogen_bonds_taken_from_them": 8, "ωB97M-V_charge_on_them_e": -0.36, "B3LYP-D4_bonds_to_the_centre_Å": {"carboxyl O of C₃H₂O₄": [2.184, 2.738], "H₂O": [2.193]}, "ωB97M-V_chemical_potential_less_that_with_no_outer_waters_kJ_per_mol": -23.5}], "the_first_cluster's_B3LYP-D4_atoms_Å": "Ag 0.000 0.000 0.000; O 0.635 0.615 1.997; C 0.051 1.002 3.057; O 0.664 1.563 4.000; C -1.448 0.770 3.254; C -2.168 0.185 2.050; O -2.341 0.952 1.053; O -2.526 -1.023 2.081; H -1.560 0.116 4.130; H -1.892 1.745 3.507; O -2.433 -2.645 -0.137; O 0.115 -0.707 -2.073; H -2.492 -2.149 -0.982; H -0.808 -0.941 -2.363; H -2.532 -1.978 0.585; H 0.642 -1.555 -2.069; O 3.184 1.387 1.369; H 3.372 1.988 2.123; H 2.286 1.048 1.600; O 3.099 2.805 3.787; H 2.216 2.364 3.867; H 2.900 3.750 3.712; O -1.341 3.071 -2.013; H -0.498 2.652 -2.314; H -1.208 3.254 -1.054; O 2.875 2.674 -1.008; H 3.000 2.211 -0.138; H 3.757 2.692 -1.410; O 0.990 1.842 -2.850; H 0.764 0.904 -2.673; H 1.670 2.077 -2.175; O -1.127 3.357 0.752; H -1.597 2.508 0.954; H -1.697 4.054 1.107; O -0.445 -2.719 2.966; H -1.199 -2.131 2.750; H -0.195 -3.098 2.098; O -0.027 -3.737 0.312; H -0.929 -3.366 0.093; H -0.150 -4.697 0.362; O -3.247 1.134 -1.525; H -3.025 0.960 -0.581; H -2.587 1.821 -1.791; O -2.468 -1.191 -2.524; H -2.832 -0.300 -2.242; H -2.894 -1.420 -3.362; O 1.516 -2.959 -1.796; H 0.990 -3.328 -1.039; H 1.418 -3.603 -2.513; O -0.604 2.364 6.295; H 0.115 2.637 6.883; H -0.151 2.069 5.467"}], "notes_on_the_results": {"doubts": ["[Ag(H₂O)₅]⁺: It has an imaginary wavenumber of 127i cm⁻¹, which was counted as real, so it may not be a minimum."]}, "run_times": ["a search by a learned potential (OrbMol-v2, with a cheap continuum), with single points by B3LYP-D4 in C-PCM water in PySCF, 3 runs (3 to 13 atoms): 18 to 96 s each on 8 vCPUs (AMD EPYC).", "relaxation of the likeliest forms by B3LYP-D4 in C-PCM water, in PySCF, 3 runs (3 to 13 atoms): 17 to 245 s each on 4 vCPUs (AMD EPYC).", "a search by a learned potential (OrbMol-v2, with a cheap continuum), with single points and forces by B3LYP-D4 in C-PCM water in PySCF (16 atoms): 85 s on 8 vCPUs (Intel Xeon).", "relaxation of the likeliest forms by B3LYP-D4 in C-PCM water, in PySCF, 4 runs (16 to 19 atoms): 109 to 983 s each on 8 vCPUs (AMD EPYC).", "vibrations by B3LYP-D4 in C-PCM water, in PySCF, 5 runs (3 to 13 atoms): 5 to 359 s each on 4 vCPUs (AMD EPYC, Intel Xeon).", "def2-TZVPD single points in PySCF, in four functionals in SMD water, and in ωB97M-V also in C-PCM and a vacuum, 14 runs (3 to 16 atoms): 11 to 519 s each on 4 vCPUs (AMD EPYC, Intel Xeon).", "vibrations by B3LYP-D4 in C-PCM water, in PySCF, 4 runs (13 to 16 atoms): 120 to 276 s each on 16 vCPUs (AMD EPYC, Intel Xeon).", "a search of outer waters by a learned potential (OrbMol-v2, with a cheap continuum), 9 runs (45 to 52 atoms): 672 to 1,077 s each on 32 vCPUs (AMD EPYC).", "relaxation with outer waters by B3LYP-D4 in C-PCM water, in PySCF, 9 runs (45 to 52 atoms): 470 to 1,380 s each on 16 vCPUs (AMD EPYC, Intel Xeon).", "def2-TZVPD single points in PySCF, in three functionals in SMD water, 7 runs (45 to 52 atoms): 553 to 901 s each on 16 vCPUs (AMD EPYC).", "vibrations with outer waters by B3LYP-D4 in C-PCM water, in PySCF, 9 runs (45 to 52 atoms): 1,184 to 1,834 s each on 32 vCPUs (AMD EPYC, Intel Xeon).", "a search by a learned potential (OrbMol-v2, with a cheap continuum), with single points and forces by B3LYP-D4 in C-PCM water in PySCF, 2 runs (16 to 19 atoms): 181 to 310 s each on 16 vCPUs (AMD EPYC, Intel Xeon).", "def2-TZVPD single points in PySCF, in three functionals in SMD water, 2 runs (52 atoms): 535 to 676 s each on 32 vCPUs (AMD EPYC, Intel Xeon)."]}